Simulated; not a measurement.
{"formula": "Ti3NSe", "space_group": "Cmcm", "property": "electric field gradients and quadrupole couplings", "method": {"name": "r²SCAN", "program": "dft", "known_error": "In our tests on 74 crystals, 83 quadrupole couplings of various elements lay typically 10% from the measured ones, and within 25% four times in five, though small ones can be far off."}, "notes": ["The gradients are for atoms at rest. Vzz is the tensor's principal value of largest size. A coupling is the size of eQVzz/h, for the isotope's tabulated quadrupole moment Q (Stone, IAEA, INDC(NDS)-0833, 2021). A site's number counts its element's sites in the structure's order."], "caution": "Some of these results are doubtful; see the notes after them.", "values": {"sites": {"Ti1": {"Vzz_1e21_V_per_m2": -8.77, "asymmetry": 0.38, "isotope": "49Ti", "quadrupole_coupling_size_MHz": 52.4, "highest_NQR_line_MHz": 11.1}, "Ti2": {"Vzz_1e21_V_per_m2": -1.0, "asymmetry": 0.39, "isotope": "49Ti", "quadrupole_coupling_size_MHz": 5.98, "highest_NQR_line_MHz": 1.26}, "N": {"Vzz_1e21_V_per_m2": -1.96, "asymmetry": 0.25, "Vzz_axis": "towards a neighbouring Ti", "isotope": "14N", "quadrupole_coupling_size_MHz": 0.971, "highest_NQR_line_MHz": 0.789}, "Se": {"Vzz_1e21_V_per_m2": -7.76, "asymmetry": 0.5}}}, "structure": {"cell": {"a": 3.248, "b": 10.576, "c": 7.805}, "sites": [["Ti", "4c", 0, 0.0509, 0.25], ["Ti", "8f", 0, 0.3739, 0.056], ["N", "4a", 0, 0, 0], ["Se", "4c", 0, 0.7397, 0.25]], "relaxed_in": "r²SCAN", "starting_structure": "a calculated one from the Alexandria database"}, "ground_state": {"method": "r²SCAN", "program": "dft", "energy_above_hull_meV_per_atom": 45, "magnetic_order": "none"}, "notes_on_the_results": {"notes": ["By Löwdin's projections, N's p orbital along the axis of Vzz holds 1.45 electrons, and the two across it 1.41 each on average. These counts move charge from anions to cations, so they compare only between sites with like neighbours, and to about 0.03 electron. In our tests an imbalance of under 0.2 electron followed the gradient poorly.", "At Ti1, Ti2 and Se, a coarser mesh of k-points may change the gradient by up to a quarter, or by 0.04 × 10²¹ V/m² where it is small."]}, "run_times": {"this_property": ["r²SCAN single point with electric field gradients, 2 runs (10 atoms): 14 s (1,500 k-points) and 28 s (3,024 k-points) on 16 vCPUs (AMD EPYC).", "r²SCAN single point (10 atoms, 750 k-points): 22 s on 4 vCPUs (AMD EPYC).", "Together these used 13 vCPU-minutes."]}}